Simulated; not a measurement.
{"series": "on hydroxylated hexagonal La₂O₃(0001), with 10.0 OH per nm²: AlMe₂(OiPr) monomer loses one Me after another, the first as it arrives from the gas", "what_changes": "the number of ligands already lost", "about": "These values are gathered from the members' own records, and the series may have further members that aren't given here. A pair of members is compared in the methods that have both. The methods disagree on it if two put it in opposite orders, each by more than any stated margin, and it's otherwise too close to tell if one is within that margin. Signs are counted likewise. A percentage is null where the mean size is within the margin. Agreement between methods doesn't show that they're right.", "quantities": [{"quantity": "the barrier from the lowest earlier minimum on the surface to the saddle, in eV", "methods_and_checks": ["Plane-wave PAW DFT on slabs in the DFT code, with no zero-point terms. A learned potential proposed the structures, r²SCAN+rVV10 converged them, and any other method is a single point on those. This sort of step missed our check against measurements. Against 4 measured apparent activation energies, of silanes with silica's OH and of water with Al–CH₃, with zero-point terms added, r²SCAN+rVV10 was off by 0.27 eV on average (31% of their mean size), and too low in 2. On the same structures the error was 0.26 eV (30%) in HSE06-D3(BJ), 0.28 eV (33%) in rev-vdW-DF2, 0.48 eV (56%) in RPBE. Of 5 differences over 0.3 eV between those cases, r²SCAN+rVV10 had the right sign in 3, and was off by 0.45 eV (55%) on average. One reference was measured in supercritical CO₂, and one is our slope through two measured rates. No barrier of a metal precursor, or on a nitride, was checked. As a rough test of energies, one molecule's ligand exchanges in r²SCAN+rVV10 released this share of a whole cycle's measured heat, which includes the film's condensation: 72% for Al₂O₃. RPBE has no dispersion term, so can put a state that dispersion binds, as it does a large adsorbed molecule, far too high. The methods' agreement is therefore also counted without it."], "members": [{"member": "0", "note": "Its own record lists a doubt.", "r²SCAN+rVV10": 0.83, "HSE06-D3(BJ)": 0.89, "rev-vdW-DF2": 0.81, "RPBE": 0.79, "ωB97M-V": 0.93}, {"member": "1", "note": "Its own record lists a doubt. Its step draws two distant sites together, and its energies may be far lower at a closer pair.", "r²SCAN+rVV10": 1.5, "HSE06-D3(BJ)": 1.5, "rev-vdW-DF2": 1.39, "RPBE": 1.01, "ωB97M-V": 1.73}], "agreement": {"margin": 0.03, "all methods but RPBE": {"on_each_member's_sign": {"agree": 2, "disagree": 0}, "on_each_pair's_order": {"agree": 1, "disagree": 0}}, "all methods": {"on_each_member's_sign": {"agree": 2, "disagree": 0}, "on_each_pair's_order": {"agree": 1, "disagree": 0}}, "HSE06-D3(BJ) against r²SCAN+rVV10": {"on_each_member's_sign": {"agree": 2, "disagree": 0}, "on_each_pair's_order": {"agree": 1, "disagree": 0}, "mean_difference": 0.03, "mean_absolute_difference_as_percent_of_the_mean_size": 2.6, "mean_absolute_difference_in_changes_between_members_as_percent_of_their_mean_size": 9.0}, "rev-vdW-DF2 against r²SCAN+rVV10": {"on_each_member's_sign": {"agree": 2, "disagree": 0}, "on_each_pair's_order": {"agree": 1, "disagree": 0}, "mean_difference": -0.065, "mean_absolute_difference_as_percent_of_the_mean_size": 5.6, "mean_absolute_difference_in_changes_between_members_as_percent_of_their_mean_size": 13.4}, "ωB97M-V against r²SCAN+rVV10": {"on_each_member's_sign": {"agree": 2, "disagree": 0}, "on_each_pair's_order": {"agree": 1, "disagree": 0}, "mean_difference": 0.165, "mean_absolute_difference_as_percent_of_the_mean_size": 14.2, "mean_absolute_difference_in_changes_between_members_as_percent_of_their_mean_size": 19.4}, "RPBE against r²SCAN+rVV10": {"on_each_member's_sign": {"agree": 2, "disagree": 0}, "on_each_pair's_order": {"agree": 1, "disagree": 0}, "mean_difference": -0.265, "mean_absolute_difference_as_percent_of_the_mean_size": 22.7, "mean_absolute_difference_in_changes_between_members_as_percent_of_their_mean_size": 67.2}}}, {"quantity": "the largest rise on the whole way from the reactants to the products, any desorption included, in eV", "methods_and_checks": ["Plane-wave PAW DFT on slabs in the DFT code, with no zero-point terms. A learned potential proposed the structures, r²SCAN+rVV10 converged them, and any other method is a single point on those. This sort of step missed our check against measurements. Against 4 measured apparent activation energies, of silanes with silica's OH and of water with Al–CH₃, with zero-point terms added, r²SCAN+rVV10 was off by 0.27 eV on average (31% of their mean size), and too low in 2. On the same structures the error was 0.26 eV (30%) in HSE06-D3(BJ), 0.28 eV (33%) in rev-vdW-DF2, 0.48 eV (56%) in RPBE. Of 5 differences over 0.3 eV between those cases, r²SCAN+rVV10 had the right sign in 3, and was off by 0.45 eV (55%) on average. One reference was measured in supercritical CO₂, and one is our slope through two measured rates. No barrier of a metal precursor, or on a nitride, was checked. As a rough test of energies, one molecule's ligand exchanges in r²SCAN+rVV10 released this share of a whole cycle's measured heat, which includes the film's condensation: 72% for Al₂O₃. RPBE has no dispersion term, so can put a state that dispersion binds, as it does a large adsorbed molecule, far too high. The methods' agreement is therefore also counted without it."], "members": [{"member": "0", "note": "Its own record lists a doubt.", "r²SCAN+rVV10": 0.83, "HSE06-D3(BJ)": 0.89, "rev-vdW-DF2": 0.81, "RPBE": 0.79, "ωB97M-V": 0.93}, {"member": "1", "note": "Its own record lists a doubt. Its step draws two distant sites together, and its energies may be far lower at a closer pair.", "r²SCAN+rVV10": 1.5, "HSE06-D3(BJ)": 1.5, "rev-vdW-DF2": 1.39, "RPBE": 1.01, "ωB97M-V": 1.73}], "agreement": {"margin": 0.03, "all methods but RPBE": {"on_each_member's_sign": {"agree": 2, "disagree": 0}, "on_each_pair's_order": {"agree": 1, "disagree": 0}}, "all methods": {"on_each_member's_sign": {"agree": 2, "disagree": 0}, "on_each_pair's_order": {"agree": 1, "disagree": 0}}, "HSE06-D3(BJ) against r²SCAN+rVV10": {"on_each_member's_sign": {"agree": 2, "disagree": 0}, "on_each_pair's_order": {"agree": 1, "disagree": 0}, "mean_difference": 0.03, "mean_absolute_difference_as_percent_of_the_mean_size": 2.6, "mean_absolute_difference_in_changes_between_members_as_percent_of_their_mean_size": 9.0}, "rev-vdW-DF2 against r²SCAN+rVV10": {"on_each_member's_sign": {"agree": 2, "disagree": 0}, "on_each_pair's_order": {"agree": 1, "disagree": 0}, "mean_difference": -0.065, "mean_absolute_difference_as_percent_of_the_mean_size": 5.6, "mean_absolute_difference_in_changes_between_members_as_percent_of_their_mean_size": 13.4}, "ωB97M-V against r²SCAN+rVV10": {"on_each_member's_sign": {"agree": 2, "disagree": 0}, "on_each_pair's_order": {"agree": 1, "disagree": 0}, "mean_difference": 0.165, "mean_absolute_difference_as_percent_of_the_mean_size": 14.2, "mean_absolute_difference_in_changes_between_members_as_percent_of_their_mean_size": 19.4}, "RPBE against r²SCAN+rVV10": {"on_each_member's_sign": {"agree": 2, "disagree": 0}, "on_each_pair's_order": {"agree": 1, "disagree": 0}, "mean_difference": -0.265, "mean_absolute_difference_as_percent_of_the_mean_size": 22.7, "mean_absolute_difference_in_changes_between_members_as_percent_of_their_mean_size": 67.2}}}, {"quantity": "the reaction energy, in eV", "methods_and_checks": ["Plane-wave PAW DFT on slabs in the DFT code, with no zero-point terms. A learned potential proposed the structures, r²SCAN+rVV10 converged them, and any other method is a single point on those. This sort of step missed our check against measurements. Against 4 measured apparent activation energies, of silanes with silica's OH and of water with Al–CH₃, with zero-point terms added, r²SCAN+rVV10 was off by 0.27 eV on average (31% of their mean size), and too low in 2. On the same structures the error was 0.26 eV (30%) in HSE06-D3(BJ), 0.28 eV (33%) in rev-vdW-DF2, 0.48 eV (56%) in RPBE. Of 5 differences over 0.3 eV between those cases, r²SCAN+rVV10 had the right sign in 3, and was off by 0.45 eV (55%) on average. One reference was measured in supercritical CO₂, and one is our slope through two measured rates. No barrier of a metal precursor, or on a nitride, was checked. As a rough test of energies, one molecule's ligand exchanges in r²SCAN+rVV10 released this share of a whole cycle's measured heat, which includes the film's condensation: 72% for Al₂O₃. RPBE has no dispersion term, so can put a state that dispersion binds, as it does a large adsorbed molecule, far too high. The methods' agreement is therefore also counted without it."], "members": [{"member": "0", "note": "Its own record lists a doubt.", "r²SCAN+rVV10": -3.84, "HSE06-D3(BJ)": -3.95, "rev-vdW-DF2": -3.5, "RPBE": -2.38, "ωB97M-V": -3.8}, {"member": "1", "note": "Its own record lists a doubt. Its step draws two distant sites together, and its energies may be far lower at a closer pair.", "r²SCAN+rVV10": 0.02, "HSE06-D3(BJ)": 0.06, "rev-vdW-DF2": -0.11, "RPBE": -0.89, "ωB97M-V": 0.15}], "agreement": {"margin": 0.03, "all methods but RPBE": {"on_each_member's_sign": {"agree": 1, "disagree": 1}, "on_each_pair's_order": {"agree": 1, "disagree": 0}}, "all methods": {"on_each_member's_sign": {"agree": 1, "disagree": 1}, "on_each_pair's_order": {"agree": 1, "disagree": 0}}, "HSE06-D3(BJ) against r²SCAN+rVV10": {"on_each_member's_sign": {"agree": 1, "disagree": 0, "too_close_to_tell": 1}, "on_each_pair's_order": {"agree": 1, "disagree": 0}, "mean_difference": -0.035, "mean_absolute_difference_as_percent_of_the_mean_size": 3.9, "mean_absolute_difference_in_changes_between_members_as_percent_of_their_mean_size": 3.9}, "rev-vdW-DF2 against r²SCAN+rVV10": {"on_each_member's_sign": {"agree": 1, "disagree": 0, "too_close_to_tell": 1}, "on_each_pair's_order": {"agree": 1, "disagree": 0}, "mean_difference": 0.105, "mean_absolute_difference_as_percent_of_the_mean_size": 12.2, "mean_absolute_difference_in_changes_between_members_as_percent_of_their_mean_size": 12.2}, "ωB97M-V against r²SCAN+rVV10": {"on_each_member's_sign": {"agree": 1, "disagree": 0, "too_close_to_tell": 1}, "on_each_pair's_order": {"agree": 1, "disagree": 0}, "mean_difference": 0.085, "mean_absolute_difference_as_percent_of_the_mean_size": 4.4, "mean_absolute_difference_in_changes_between_members_as_percent_of_their_mean_size": 2.3}, "RPBE against r²SCAN+rVV10": {"on_each_member's_sign": {"agree": 1, "disagree": 0, "too_close_to_tell": 1}, "on_each_pair's_order": {"agree": 1, "disagree": 0}, "mean_difference": 0.275, "mean_absolute_difference_as_percent_of_the_mean_size": 61.4, "mean_absolute_difference_in_changes_between_members_as_percent_of_their_mean_size": 61.4}}}]}